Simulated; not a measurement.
{"property": "capture of carriers at a defect's level", "host": "θ-Al₂O₃", "formula": "Al2O3", "space_group": "C2/m", "defect": "a vacancy of Al", "symbol": "v_Al", "level": "(+1/0)", "lies_on": "site 1 of Al's 2 kinds (4 O at a mean 1.77 Å in the crystal)", "series": ["Capture at the levels of v_Al in θ-Al₂O₃", "Capture at the (+1/0) level of v_Al in θ-Al₂O₃, alone and with a neighbouring defect", "Capture at the (+1/0) level of defects on a site of Al in θ-Al₂O₃", "Capture at the (+1/0) level of a vacancy on a cation's site, in several hosts"], "method": "Every value is calculated by DFT, and not measured, in our plane-wave PAW DFT code. Each is under its method's name: the screened hybrid HSE06; DD-r²SCAN, which is r²SCAN with a share of 1/ε∞ = 0.332 of unscreened exact exchange; the middle-range hybrid HISS; or plain r²SCAN, whose gap is too narrow. The cell has 190 sites, on r²SCAN's lattice, with one mean-value k-point and smooth cutoffs centred on 510 eV (HSE06 and HISS) and 540 eV (DD-r²SCAN and r²SCAN). Each charge's start came from a search of many sites, shapes and spins in r²SCAN and HSE06, on an earlier build. HSE06 relaxed those starts. To find two states that a downhill path joins, one charge's structure is then given the other charge and relaxed. Each method relaxed both states at those spins, and followed each along the line through the minima, with closed shells kept unpolarised. Lower electronic states were searched for at both minima's structures, and not at the other points. The points take a looser SCF tolerance than the default, which moved a test's energy by under 0.2 meV. Where the carrier leaves its orbital on the defect, the difference of the two curves is extended as a straight line. Levels have Kumagai and Oba's correction (Phys. Rev. B 89, 195205), and count from that method's own band edges. The ions beyond the cell are added, as a second vibration that a point charge displaces, to the relaxation energies, Huang–Rhys factors, light, barriers and cross-sections. Cross-sections follow Alkauskas, Yan and Van de Walle (Phys. Rev. B 90, 075202), on each method's anharmonic curves. All take HSE06's electron–phonon coupling with the bands within 26 meV of the edge, uncorrected for the cell's charge, and a point charge's Sommerfeld factor at HSE06's harmonic mean mass. That analysis is by our own code. There is no spin–orbit coupling, dispersion term, vibrational entropy or narrowing of the gap by vibrations.", "lab_check": {"result": "This kind missed most of the marks that were set before it was compared with measurements. Only its levels passed. The figures are HSE06's, mostly for Si, Ge and GaN, and no gate oxide or silicon nitride was checked.", "levels": "Passed in HSE06 and DD-r²SCAN, and missed in the other two. 55 of 57 were found, and missed by 0.13 eV on average (10% of the gap), and by up to 0.67. DD-r²SCAN's missed by 0.13, HISS's by 0.18 and r²SCAN's by 0.28. Differences within a host missed by 0.14 eV, which is 90% of their mean size, though those over 0.2 eV had the right sign in 93% of pairs. The only three in oxides (Ga₂O₃ and ZnO) were all about 0.4 eV too shallow (34 to 71% of their depth). HSE06's gaps of GaN and AlN are 8% too narrow, and the other hybrids' 5 to 16% too wide. Oxides' gaps may be further off.", "relaxation_energies": "Missed. 20 were too large by 0.17 eV on average (53% of the measured mean), as an offset and not a factor, and the other hybrids' were larger still. In GaN about 0.07 eV of that comes from how the measured ones are defined. Changes within a host were good to 28%, and those over 0.1 eV had the right sign in 96% of pairs. Ten phonon energies were 37% too low, largely as they leave out the ions beyond the cell.", "light": "Missed. All 16 energies were too low, by 0.45 eV on average (17%; DD-r²SCAN's missed by 12% and HISS's by 11%) and by up to 1.3 in ZnO, though changes over 0.2 eV within a host all had the right sign. Ten widths in GaN were within 11% on average, but their order was unreliable.", "cross_sections": "Missed badly. 30 of 44 got a value. The 16 that release under three times their relaxation energy were off by a median factor of 10, and by up to 10⁵. The other 14 were off by a median factor of about 6,000, and by up to 10¹⁰ or more, nearly all too low, as were all 7 at attractive centres.", "barriers": "Missed. The cross-sections' own had a value for only 11, which missed by 0.02 eV on average, or as much as their size. Of the 16 classical barriers on the curves, 8 were under 0.1 eV, and the rest were 0.12 to 2.3 eV. So a high barrier or a small cross-section here doesn't show that the real capture is slow."}, "known_error": "A random sample, of 69 levels of 25 defects, was repeated in HSE06 in a cell about twice as large, at one k-point. In gaps over 2 eV the levels moved by 0.3% of the gap on average, the relaxation energies by 1.5% of their mean and the barriers by 5% of theirs. In narrower gaps those were 1.3%, 7% and 27%, the last mostly in a few cases. Cross-sections typically moved under twofold, but at worst by over 10⁵ (in Ge). By the later, fuller set of those repeats, about one in nine distances between the minima, and one in seven Huang–Rhys factors, moved by 10% or more. Searching 26 crossings in all coordinates changed their barriers by about 20% of their mean, and lowered 5 by over 0.1 eV. In a small cell, VASP's HSE06 repeated 172 sums of the two relaxation energies to 0.3% of their mean in the wider gaps, and to 0.5% in the narrower. In one more it ended in another electronic state, and was 55% higher. A barrier that rests on an extended curve is rough. Searching 61 defects again, with three times the random moves, found a lower state at 7 of their 183 stable charges (4%).", "definitions": "Q is the mass-weighted distance along the straight line from the higher charge's minimum (x = 0) to the lower's (x = 1). A charge's relaxation energy is its energy at the other's structure above its own minimum. Its phonon energy is from the cell's curvature along Q about that minimum, and its Huang–Rhys factor counts the phonons in its relaxation. A barrier on the curves is the least classical energy at which the two states meet, with the carrier at its band's edge. Tunnelling or a crossing off the line can make a real activation energy far lower, and a repulsive centre's field adds to it. Marcus's is (released − λ)²/4λ, for the mean relaxation energy λ, where the two are within twofold. A capture is inverted if it releases more than the final charge's relaxation energy. Light's energies are vertical ones, between the level and that band's edge. They're given where they lie in the gap and both charges keep the carrier on the defect, and don't show that it glows. A width is at half height, for a Gaussian. It takes one vibration along the line for all those in the cell, and so is narrower than they would give wherever soft and stiff ones both take part. A cross-section is for direct capture by many phonons alone, into one final structure, and is the coefficient over √(3kT/m), with the density-of-states mass. It leaves out capture through excited or hydrogen-like states, other vibrations, Auger capture and light, so a real one can be far larger. The carrier is taken to be in its band, though many oxides trap holes by themselves. A host's atom between the sites, with an empty site beside it, has sometimes just swung aside by about 1 Å, with its bonds whole. A small v is a vacancy.", "notes_with_values_in_HSE06_unless_they_name_another_method": ["Some of these results are doubtful; see the notes after them."], "band_gap_eV": {"HSE06": 6.58, "DD-r²SCAN": 8.65, "HISS": 7.84, "r²SCAN": 5.57}, "level_above_valence_band_eV": {"HSE06": 0.86, "DD-r²SCAN": 1.69, "HISS": 1.5, "r²SCAN": -0.38}, "distance_between_the_minima_u½Å": {"HSE06": 5.86, "DD-r²SCAN": 5.92, "HISS": 5.93, "r²SCAN": 5.69}, "longest_move_of_an_atom_Å": {"HSE06": 0.93, "DD-r²SCAN": 0.92, "HISS": 0.94, "r²SCAN": 0.88}, "part_of_each_relaxation_energy_from_ions_beyond_the_cell_eV": 0.37, "states": [{"charge": 1, "net_spin_μB": 2, "structure_in_HSE06": "One Al lies between the sites, with 6 O at 1.79 to 2.27 Å. A 4-fold site of Al is empty, 1.67 Å from the Al. A 4-fold site of Al is empty, 1.83 Å from the Al. The two empty sites are 3.49 Å apart. Of the host's other atoms, these have drawn together: O–O from 2.81 to 1.30 Å. Of the host's other atoms, these have drawn apart: Al–O from 1.87 to 2.81 Å and O–Al from 1.87 to 2.79 Å.", "relaxation_energy_eV": {"HSE06": 1.32, "DD-r²SCAN": 1.62, "HISS": 1.96}, "phonon_energy_meV": {"HSE06": 157, "DD-r²SCAN": 163, "HISS": 168}, "Huang_Rhys_factor": {"HSE06": 9.6, "DD-r²SCAN": 11.0, "HISS": 13.0}}, {"charge": 0, "net_spin_μB": 3, "structure_in_HSE06": "One Al lies between the sites, with 6 O at 1.82 to 1.95 Å. A 4-fold site of Al is empty, 1.75 Å from the Al. A 4-fold site of Al is empty, 1.75 Å from the Al. The two empty sites are 3.49 Å apart.", "relaxation_is_a_rough_one_from_an_extended_curve_in": "HSE06, DD-r²SCAN and HISS", "relaxation_energy_eV": {"HSE06": 6.47, "DD-r²SCAN": 7.1, "HISS": 7.13}, "phonon_energy_meV": {"HSE06": 48, "DD-r²SCAN": 47, "HISS": 47}, "Huang_Rhys_factor": {"HSE06": 130.0, "DD-r²SCAN": 150.0, "HISS": 150.0}}], "electron_capture": {"reaction": "v_Al(+1) + e⁻ → v_Al(0)", "centre": "attractive", "energy_released_eV": {"HSE06": 5.71, "DD-r²SCAN": 6.96, "HISS": 6.34, "r²SCAN": 5.95}, "barrier_rests_on_an_extended_curve_in": "HSE06, DD-r²SCAN and HISS", "barrier_on_the_curves_eV": {"HSE06": 0.06, "DD-r²SCAN": "0.0 to 1.3, by where the extension begins", "HISS": "0.1 to 0.4, by where the extension begins"}, "absorbed_light_that_frees_the_carrier_eV": {"DD-r²SCAN": 8.59}, "no_cross_section": "No usable electron–phonon coupling was obtained."}, "hole_capture": {"reaction": "v_Al(0) + h⁺ → v_Al(+1)", "centre": "neutral", "energy_released_eV": {"HSE06": 0.86, "DD-r²SCAN": 1.69, "HISS": 1.5, "r²SCAN": -0.38}, "barrier_rests_on_an_extended_curve_in": "HSE06", "barrier_on_the_curves_eV": {"DD-r²SCAN": "not found, as the level stops moving"}, "emitted_light_eV": {"DD-r²SCAN": 0.06}, "no_cross_section": "No usable electron–phonon coupling was obtained."}, "agreement_between_methods": {"the_level_lies": {"in the gap's lower half": "HSE06, DD-r²SCAN and HISS", "outside the gap": "r²SCAN"}, "the_electron's_capture_is": {"not inverted": "HSE06, DD-r²SCAN and HISS"}, "the_hole's_capture_is": {"not inverted": "HSE06 and HISS", "inverted": "DD-r²SCAN"}, "range_of_λ_among_the_hybrids_as_percent_of_its_mean": 15}, "atoms_in_HSE06": {"orbital_that_takes_the_carrier": "By Löwdin's projections at x = 0.25 and one k-point, which can make like atoms differ, it has 55% on O1 (mostly p), 29% on O2 (mostly p) and 6% on O5 (mostly p), and 0% on the half of the atoms that is furthest from the defect.", "bonds_and_near_distances_that_change_most_Å_from_+1_to_0": ["O2–O1 1.303 → 3.060", "Al5–O2 2.810 → 1.899", "O1–Al3 2.790 → 1.933", "O1–O5 2.76 → 2.24", "O2–O8 2.940 → 3.298", "O1–Al1 2.268 → 1.919", "O2–O4 2.717 → 2.940", "O8–O1 2.576 → 2.782", "O2–Al4 2.076 → 1.898", "O9–Al6 2.181 → 2.042"], "shortest_distances_between_a_vacancy's_neighbours_Å": ["O–O 1.30 → 3.06 (2.81 in the perfect crystal)", "O–O 2.58 → 2.78 (2.83 in the perfect crystal)", "O–O 2.71 → 2.78 (2.83 in the perfect crystal)", "O–O 2.68 → 2.83 (2.91 in the perfect crystal)", "O–O 2.72 → 2.94 (2.81 in the perfect crystal)", "O–O 2.85 → 2.83 (2.91 in the perfect crystal)"], "columns": "atom | place at x = 0, in Å from the defect's middle | move to x = 1, in Å | moments at x = 0 and 1, in μB | Bader charges likewise", "nearest_atoms": ["Al1 | -0.02 -0.10 0.06 | 0.03 0.03 -0.10 | 0.01 0.01 | 2.59 2.60", "O1 | -0.29 1.19 -1.78 | 0.57 0.29 0.67 | 0.35 0.46 | -0.60 -1.32", "O2 | -0.74 0.56 -2.83 | -0.37 -0.51 -0.60 | 0.55 0.84 | -0.36 -0.93", "O3 | -0.34 -1.36 1.29 | 0.01 0.02 -0.06 | 0.01 0.02 | -1.70 -1.70", "O4 | 0.33 -1.35 -1.24 | 0.01 0.01 -0.06 | 0.00 0.02 | -1.71 -1.70", "O5 | -0.30 1.47 0.97 | 0.03 0.01 0.08 | 0.01 0.45 | -1.70 -1.33", "O6 | 1.14 0.02 3.36 | -0.01 0.03 0.01 | 0.84 0.84 | -0.93 -0.93", "O7 | 1.89 0.13 0.10 | 0.05 -0.08 0.07 | 0.00 0.00 | -1.72 -1.72", "O8 | -1.95 0.00 -0.21 | 0.02 0.04 -0.03 | 0.01 0.00 | -1.71 -1.72", "Al2 | -0.86 3.01 -1.73 | 0.16 -0.11 0.10 | 0.01 0.01 | 2.57 2.57", "Al3 | 2.40 1.48 -1.07 | -0.18 0.01 0.03 | 0.01 0.01 | 2.57 2.59", "Al4 | -0.72 1.68 -4.58 | -0.01 -0.13 0.04 | 0.01 0.02 | 2.59 2.59", "Al5 | -0.69 -1.57 -4.66 | -0.04 0.13 0.11 | 0.00 0.02 | 2.58 2.59", "O9 | -2.52 -1.35 -5.04 | -0.05 -0.03 -0.07 | 0.00 0.03 | -1.72 -1.71", "Al6 | -2.44 -2.92 -6.55 | 0.00 0.05 0.05 | 0.00 0.00 | 2.59 2.59"]}, "curves_in_HSE06": {"columns": "x | Q in u½Å | the cell's energy in eV above its own minimum, of v_Al(+1) | of v_Al(0). Brackets mark a point that the curve leaves out, as one charge's electrons are changing their state there or before it, and a dash one that wasn't obtained.", "points": ["-0.14 | -0.84 | 2.661 | –", "-0.11 | -0.66 | 1.439 | –", "-0.08 | -0.46 | 0.610 | –", "-0.06 | -0.38 | 0.388 | (6.329)", "0.00 | 0.00 | 0.000 | (5.685)", "0.12 | 0.73 | 0.688 | 3.906", "0.25 | 1.47 | 1.682 | 2.506", "0.38 | 2.20 | (2.114) | 1.762", "0.50 | 2.93 | (2.099) | 1.286", "0.62 | 3.67 | (1.777) | 0.855", "0.75 | 4.40 | (1.378) | 0.436", "0.88 | 5.13 | (1.079) | 0.124", "1.00 | 5.86 | (0.960) | 0.000", "1.14 | 6.67 | (1.153) | 0.196", "1.23 | 7.24 | (1.588) | 0.636", "1.33 | 7.82 | (2.384) | 1.439", "1.43 | 8.38 | (3.578) | 2.641"]}, "host_crystal": {"primitive_cell_Å": ["0.0000 2.9100 0.0000", "-1.3533 0.0000 5.4554", "5.9045 -1.4550 -0.0128"], "supercell_matrix": [[4, -1, 0], [1, -1, -2], [3, 2, 1]], "nearest_image_Å": 12.9, "means_over_directions_in_r²SCAN": {"optical_permittivity": 3.01, "static_permittivity": 8.41, "mean_longitudinal_optical_phonon_meV": 105}, "masses_of_one_band_and_valley_in_HSE06": {"electron": {"density_of_states": 0.38, "harmonic_mean": 0.38}, "hole": {"density_of_states": 6.6, "harmonic_mean": 4.1}}}, "notes_on_the_results": {"notes_with_values_in_HSE06_unless_they_name_another_method": ["In the search for starts v_Al(0) had another spin within 0.1 eV, so its spin is undecided.", "In HSE06 and DD-r²SCAN the carrier changes its orbital on the defect between the minima. The curves keep to one orbital, so barriers beyond that change are less sure.", "In HSE06 and DD-r²SCAN an atom moves by over 0.6 Å, so one straight vibration describes the change only roughly.", "In DD-r²SCAN the level stops moving along the line before it reaches the valence band. An excited state, which an extended curve may follow, or other motions could still take it there, so this doesn't show that holes are captured slowly.", "In HISS a curve has a hump between the minima, so the straight line is a poor path, and its barriers, phonon energies and cross-sections may be far off.", "In r²SCAN the level lies outside the gap, so one of the two charges would give up its carrier to a band.", "In r²SCAN the two states didn't keep one localised orbital and their own minima along the line, so there are no curves."]}, "run_times": ["HSE06 relaxation and search for lower electronic states in our DFT code, 3 runs (189 atoms): 27 to 36 s each on one H100.", "HSE06 in our DFT code: both charges' relaxations, the points of both curves, and the searches for lower electronic states (189 atoms): 307 s on one H100.", "HSE06 relaxation of the perfect supercell, and band edges in the primitive cell, in our DFT code (190 atoms): 13 s on one H100.", "HSE06 electron–phonon couplings with the band edges in our DFT code (189 atoms): 91 s on one H100.", "DD-r²SCAN in our DFT code: both charges' relaxations, the points of both curves, and the searches for lower electronic states (189 atoms): 487 s on one H100.", "DD-r²SCAN relaxation of the perfect supercell, and band edges in the primitive cell, in our DFT code (190 atoms): 14 s on one H100.", "HISS in our DFT code: both charges' relaxations, the points of both curves, and the searches for lower electronic states (189 atoms): 405 s on one H100.", "HISS relaxation of the perfect supercell, and band edges in the primitive cell, in our DFT code (190 atoms): 23 s on one H100.", "r²SCAN in our DFT code: both charges' relaxations, the points of both curves, and the searches for lower electronic states (189 atoms): 1,258 s on 32 vCPUs (AMD EPYC 9755).", "r²SCAN relaxation of the perfect supercell, and band edges in the primitive cell, in our DFT code (190 atoms): 19 s on 32 vCPUs (AMD EPYC)."]}